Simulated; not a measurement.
{"formula": "MgCdCr4Se8", "space_group": "F-43m", "property": "Bader charges", "method": {"name": "r²SCAN, with Bader's analysis of the density", "program": "our DFT code", "known_error": "In our tests on over 100 crystals, our DFT code's and VASP's mean charges of an element differed by 0.01 e in the median, and by about 0.3 e at most, in perchlorates, where our DFT code's match a calculation with all the electrons."}, "notes": ["Sites are numbered by element in the order of the structure's list, and are given only where an element's atoms differ by 0.05 e or more.", "A Bader charge is not an oxidation state: in a salt it's usually smaller, and in an alloy it also counts how the atoms share the space.", "Our own script averages the atoms' charges, and gives any maximum of the density on a bond between two like atoms of a non-metal or metalloid to those atoms.", "The remaining notes are on the crystal's structure and ground state.", "r²SCAN can choose the wrong magnetic order, or give one to a crystal that really has none."], "caution": "The crystal's structure or ground state is in some doubt; see the notes after the results.", "values": {"mean_charges_e": {"Mg": 1.65, "Cd": 0.81, "Cr": 1.29, "Se": -0.95}, "charges_of_unlike_sites_e": {"Se1": -0.84, "Se2": -1.06}, "mean_basin_volumes_Å3": {"Mg": 7.0, "Cd": 21.6, "Cr": 10.9, "Se": 29.9}}, "structure": {"cell": {"a": 10.765}, "sites": [["Mg", "4a", 0, 0, 0], ["Cd", "4c", 0.25, 0.25, 0.25], ["Cr", "16e", 0.6255, 0.6255, 0.6255], ["Se", "16e", 0.3897, 0.3897, 0.3897], ["Se", "16e", 0.8627, 0.8627, 0.8627]], "relaxed_in": "r²SCAN", "starting_structure": "a calculated one, made by putting other elements into a structure from the Materials Project or the Crystallography Open Database and relaxing it with the learned potential PET-OMat"}, "ground_state": {"method": "r²SCAN", "program": "our DFT code", "energy_above_hull_meV_per_atom": 0, "magnetic_order": "ferromagnetic"}, "notes_on_the_results": {"notes": ["The remaining notes are on the crystal's structure and ground state.", "Without a U, the gap in r²SCAN of a compound with moments on an open d shell can be several times too narrow."]}, "run_times": {"this_property": ["Our DFT code, r²SCAN single point with Bader charges (14 atoms, 128 k-points, spin-polarised): 2.0 min on 4 vCPUs (Intel Xeon)."]}}